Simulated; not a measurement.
{"material": "Hf₃Si₂ on Cd₂SeTe(110)", "family": "semiconductors under one contact", "design": {"semiconductor": "Cd2SeTe", "face": "(110)", "contact": "Hf3Si2"}, "name": "Hf₃Si₂ on Cd₂SeTe(110)", "semiconductor": "Cd2SeTe", "semiconductor_face": "(110)", "contact": "Hf3Si2", "contact_structure": "U₃Si₂ type", "contact_space_group": "P4/mbm", "spin": "none, so any magnetic order is left out", "terminating_element": null, "segregated_element": null, "method": "Periodic cells of alternating semiconductor and contact, each with two interfaces and its own orientation of the contact, which takes the strain. The learned potential PET-MAD chose each cell's endings and arrangement. Our DFT code then relaxed all but the semiconductor's middle in r²SCAN (PAW, 480 eV). A barrier joins r²SCAN's Fermi level to the bulk's HSE06 band edges through the electrostatic potential in that middle, with spin–orbit coupling in the valence edge. It and the interface energy are means of the cell's two interfaces. The interface energy is against the bulk semiconductor and the strained contact, whose strain energy is the learned potential's, at the chemical potentials given, which are in the middle of any range that is left free, and against the pure element for any added atoms. That with no reservoir has each cell at the potentials that favour it least, of those that the two crystals allow with the difference between the two mixed elements held as given. A relaxation has settled once its forces are under 0.12 eV/Å and the next step promises under 0.03 eV, or once they are under 0.35 eV/Å and two steps have gained under 0.03 eV.", "check_against_measurements": {"summary": "The calculated electron barriers were compared with 84 published values, for cleanly laid metals and a few silicides on 16 semiconductors, and their difference between two semiconductors under one contact was 0.42 eV off (root mean square), or 0.38 eV without two partly finished cases. Diamond, SiC, GaN and ZnO were then set aside, as their barriers had been 0.6 to 1.2 eV off in separate checks of changing the contact, and on the other eleven it was 0.30 eV off, against 0.58 eV for predicting none, with barriers that were 0.16 eV too low on average, and nearly 0.4 eV on ZnS, ZnTe and CdTe. The difference between two contacts on one III–V crystal was worse than predicting none, and so was that between two nitrides or other such compounds on Si or Ge. On Ge, counting a later comparison, six of the seven contacts that were calculated under 0.35 eV measure 0.49 to 0.60. The ordered alloys, InAs, GaSb, AlSb, AlP, BP, BAs, BeTe, CdSe, the polar faces of CdS, compound contacts on any of these but Si and Ge, hole barriers, interface energies and the effect of changing the face are unchecked.", "properties": {"electron barrier": {"bar": "missed, with an error in a change of 0.42 eV, against a bar of 0.40 and 1.50 for predicting no change, once two partly finished cases are counted", "least_change_taken_as_resolved": "0.45 eV"}}, "failed": {"a barrier's change between two contacts on one III–V crystal": "an error in a change of 0.22 eV, against a bar of 0.40 and 0.17 for predicting no change", "a barrier's change between two nitrides or other such compounds on Si or Ge": "an error in a change of 0.36 eV, against a bar of 0.40 and 0.26 for predicting no change"}}, "notes": ["with one cell, the barrier is that of the arrangement found, and another search could give a different one", "every interface is clean and at 0 K; the search lets the outer 3 to 4 Å of each crystal mix, which for a reactive metal can take up most or all of the contact, as that may be only 11 Å thick", "the search is short and can miss the lowest arrangement, and the barriers have no image lowering or band bending", "the k-mesh is shifted to leave out the zone's centre, so states at a band's very edge aren't sampled; a negative barrier means that the Fermi level lies in the band, and its size is rough", "VASP supplied the band edges' small steps from the k-mesh to the true extrema, and the spin–orbit shift", "the two mixed elements' chemical potentials differ as the energies of formation of CdSe and CdTe do, or as nearly as the contact allows", "Cd₂SeTe is an ordered crystal, which stands for the alloy with equal parts", "a parent compound's calculated gap is 0.2 to 0.4 eV too narrow, so this crystal's is probably narrower than the real alloy's"], "caution": "Some of these results are doubtful; see the notes after them.", "electron_barrier_eV": -0.26, "hole_barrier_eV": 1.35, "hse06_band_gap_eV": 1.1, "interface_energy_J_per_m2": 0.52, "interface_energy_with_no_reservoir_J_per_m2": 1.22, "values_are": "means over the cells", "cells_without_a_result": 0, "barrier_standard_error_eV": 0.2, "barrier_standard_error_is": "from the difference between a cell's two interfaces", "chemical_potentials_against_the_elements_eV": {"Cd": -0.55, "Se": -0.95, "Te": -0.55, "Hf": -0.7, "Si": -1.05}, "cells": [{"contact_face": "(110)", "contact_strains_percent": [4.5, 0.2], "area_angstrom2": 113.9, "formula": "Cd44Hf47Se28Si24Te20", "electron_barrier_eV": -0.26, "hole_barrier_eV": 1.35, "interface_energy_J_per_m2": 0.52, "rough_electron_barriers_at_the_semiconductors_upper_and_lower_faces_from_the_field_in_its_middle_eV": [-0.06, -0.46], "k_mesh": [4, 4, 1], "largest_force_eV_per_angstrom": 0.086, "relaxation_settled": true, "thickest_mixed_layer_angstrom": 0.0, "contact_atoms": 71, "contact_atoms_over_3.6_angstrom_from_the_semiconductors": 46, "structure_from_the_learned_potential": {"lattice_angstrom": [[9.002, 6.324, 0.0], [-9.002, 6.324, 0.0], [6.817, 1.0, 37.62]], "species": ["Hf", "Hf", "Hf", "Hf", "Si", "Si", "Si", "Si", "Hf", "Si", "Si", "Hf", "Si", "Si", "Si", "Hf", "Hf", "Hf", "Hf", "Hf", "Hf", "Hf", "Hf", "Hf", "Hf", "Hf", "Se", "Cd", "Se", "Se", "Cd", "Cd", "Se", "Se", "Se", "Cd", "Te", "Te", "Te", "Te", "Cd", "Cd", "Cd", "Cd", "Se", "Cd", "Se", "Cd", "Se", "Cd", "Se", "Cd", "Cd", "Te", "Cd", "Te", "Cd", "Te", "Cd", "Te", "Se", "Cd", "Se", "Cd", "Se", "Cd", "Se", "Cd", "Cd", "Te", "Cd", "Te", "Cd", "Te", "Cd", "Te", "Se", "Cd", "Se", "Cd", "Se", "Cd", "Se", "Cd", "Cd", "Te", "Cd", "Te", "Cd", "Te", "Cd", "Te", "Se", "Cd", "Se", "Cd", "Se", "Cd", "Se", "Cd", "Cd", "Cd", "Cd", "Te", "Te", "Te", "Te", "Cd", "Cd", "Cd", "Se", "Cd", "Se", "Se", "Se", "Cd", "Se", "Se", "Hf", "Hf", "Hf", "Hf", "Hf", "Hf", "Hf", "Hf", "Hf", "Hf", "Hf", "Hf", "Si", "Si", "Si", "Si", "Hf", "Hf", "Hf", "Hf", "Hf", "Si", "Si", "Si", "Hf", "Si", "Si", "Si", "Si", "Si", "Hf", "Hf", "Hf", "Hf", "Hf", "Hf", "Hf", "Hf", "Hf", "Hf", "Hf", "Hf", "Si", "Si", "Si"], "cartesian_positions_angstrom": [[0.24, 6.456, -16.266], [2.299, 9.407, -16.258], [-2.73, 8.621, -16.219], [3.225, 4.428, -16.209], [-1.002, 1.57, -16.219], [0.53, 3.722, -16.23], [-5.446, 7.961, -16.2], [-2.498, 5.855, -16.187], [-0.675, 11.46, -16.167], [-4.015, 3.761, -16.171], [-6.952, 5.811, -16.167], [5.284, 7.304, -16.148], [5.795, 4.773, -14.988], [2.658, 6.933, -14.993], [-0.14, 8.915, -14.936], [1.26, 1.606, -14.678], [-1.724, 3.692, -14.669], [-4.728, 5.909, -14.466], [4.149, 2.843, -13.805], [-1.519, 6.802, -13.791], [4.196, 9.062, -13.752], [1.216, 11.066, -13.712], [7.345, 6.77, -13.699], [1.258, 4.76, -13.678], [4.323, 5.978, -13.242], [-1.843, 9.851, -13.168], [-0.234, 2.6, -12.674], [1.495, 8.04, -12.74], [-3.47, 7.608, -12.262], [-5.703, 4.629, -12.097], [-2.849, 4.538, -12.123], [-6.657, 7.423, -11.985], [3.127, 4.278, -11.744], [-0.104, 6.043, -11.712], [-0.518, 11.574, -11.687], [5.603, 8.027, -11.396], [2.334, 8.153, -9.309], [2.211, 1.392, -9.174], [-2.222, 8.242, -9.151], [-2.227, 1.516, -8.887], [-0.046, 12.38, -8.958], [0.033, 6.651, -8.8], [4.336, 6.553, -8.336], [-4.321, 6.648, -8.406], [-4.485, 4.694, -6.695], [2.242, 9.493, -6.833], [0.029, 11.016, -6.711], [-2.216, 9.579, -6.73], [0.023, 4.818, -6.847], [-2.188, 3.34, -6.695], [4.42, 4.605, -6.654], [2.132, 3.173, -6.842], [-4.501, 6.213, -4.5], [2.25, 7.905, -4.5], [0.0, 12.537, -4.5], [-2.25, 7.905, -4.5], [0.0, 6.213, -4.5], [6.751, 7.905, -4.5], [4.501, 6.213, -4.5], [-6.751, 7.905, -4.5], [-4.501, 4.744, -2.25], [2.25, 9.598, -2.25], [0.0, 11.068, -2.25], [-2.25, 9.598, -2.25], [0.0, 4.744, -2.25], [-2.25, 3.273, -2.25], [4.501, 4.744, -2.25], [2.25, 3.273, -2.25], [-4.501, 6.213, 0.0], [2.25, 7.905, 0.0], [0.0, 12.537, 0.0], [-2.25, 7.905, 0.0], [0.0, 6.213, 0.0], [6.751, 7.905, 0.0], [4.501, 6.213, 0.0], [-6.751, 7.905, 0.0], [-4.501, 4.744, 2.25], [2.25, 9.598, 2.25], [0.0, 11.068, 2.25], [-2.25, 9.598, 2.25], [0.0, 4.744, 2.25], [-2.25, 3.273, 2.25], [4.501, 4.744, 2.25], [2.25, 3.273, 2.25], [-4.501, 6.213, 4.5], [2.25, 7.905, 4.5], [0.0, 12.537, 4.5], [-2.25, 7.905, 4.5], [0.0, 6.213, 4.5], [6.751, 7.905, 4.5], [4.501, 6.213, 4.5], [-6.751, 7.905, 4.5], [-4.504, 4.726, 6.754], [2.259, 9.67, 6.677], [-0.043, 11.085, 6.77], [-2.238, 9.566, 6.769], [0.059, 4.74, 6.777], [-2.233, 3.283, 6.763], [4.502, 4.676, 6.689], [2.242, 3.184, 6.854], [4.668, 6.685, 8.307], [-0.104, 0.372, 8.577], [-0.051, 6.551, 8.75], [-2.602, 7.59, 8.738], [2.308, 8.012, 8.97], [-6.603, 7.745, 9.095], [-2.276, 1.919, 9.217], [-4.752, 5.409, 9.385], [-2.932, 8.405, 11.333], [3.236, 9.02, 11.463], [2.797, 4.787, 11.747], [-5.831, 8.232, 11.781], [-0.135, 6.824, 11.824], [0.467, 10.696, 12.124], [6.268, 6.437, 12.164], [-4.939, 5.436, 12.206], [0.522, 1.617, 12.964], [-2.422, 3.683, 12.983], [4.944, 4.585, 13.35], [2.041, 6.769, 13.41], [-0.882, 8.86, 13.454], [8.092, 5.787, 13.978], [5.039, 7.925, 13.997], [-1.023, 5.744, 14.065], [2.114, 9.935, 14.085], [2.019, 3.66, 14.106], [-3.878, 7.854, 14.111], [-6.848, 6.84, 14.884], [-0.925, 2.648, 14.972], [-3.927, 4.764, 14.986], [-2.398, 10.045, 15.257], [3.618, 5.794, 15.29], [0.615, 7.89, 15.334], [-0.144, 0.487, 16.498], [1.046, 5.368, 16.49], [4.063, 3.279, 16.502], [-1.936, 7.505, 16.518], [6.132, 6.199, 16.506], [0.121, 10.387, 16.515], [-3.188, 2.615, 16.534], [-6.183, 4.722, 16.537], [1.358, 2.6, 16.538], [3.125, 8.28, 16.532], [-1.674, 4.745, 16.563], [-4.657, 6.86, 16.561], [3.585, 5.777, 17.739], [0.594, 7.875, 17.756], [-2.414, 10.008, 17.73], [-6.91, 6.828, 18.208], [-0.913, 2.609, 18.208], [-3.926, 4.73, 18.225], [8.096, 5.768, 18.953], [5.072, 7.888, 18.963], [2.088, 9.994, 18.973], [2.095, 3.674, 18.973], [-0.907, 5.78, 18.978], [-3.919, 7.899, 18.983], [5.079, 4.728, 19.735], [2.09, 6.838, 19.755], [-0.912, 8.929, 19.728], [0.597, 1.569, 20.174], [-2.415, 3.661, 20.188], [-5.411, 5.794, 20.199]]}, "structure_relaxed_in_r2scan": {"lattice_angstrom": [[9.002, 6.324, 0.0], [-9.002, 6.324, 0.0], [6.814, 0.997, 37.628]], "species": ["Hf", "Hf", "Hf", "Hf", "Si", "Si", "Si", "Si", "Hf", "Si", "Si", "Hf", "Si", "Si", "Si", "Hf", "Hf", "Hf", "Hf", "Hf", "Hf", "Hf", "Hf", "Hf", "Hf", "Hf", "Se", "Cd", "Se", "Se", "Cd", "Cd", "Se", "Se", "Se", "Cd", "Te", "Te", "Te", "Te", "Cd", "Cd", "Cd", "Cd", "Se", "Cd", "Se", "Cd", "Se", "Cd", "Se", "Cd", "Cd", "Te", "Cd", "Te", "Cd", "Te", "Cd", "Te", "Se", "Cd", "Se", "Cd", "Se", "Cd", "Se", "Cd", "Cd", "Te", "Cd", "Te", "Cd", "Te", "Cd", "Te", "Se", "Cd", "Se", "Cd", "Se", "Cd", "Se", "Cd", "Cd", "Te", "Cd", "Te", "Cd", "Te", "Cd", "Te", "Se", "Cd", "Se", "Cd", "Se", "Cd", "Se", "Cd", "Cd", "Cd", "Cd", "Te", "Te", "Te", "Te", "Cd", "Cd", "Cd", "Se", "Cd", "Se", "Se", "Se", "Cd", "Se", "Se", "Hf", "Hf", "Hf", "Hf", "Hf", "Hf", "Hf", "Hf", "Hf", "Hf", "Hf", "Hf", "Si", "Si", "Si", "Si", "Hf", "Hf", "Hf", "Hf", "Hf", "Si", "Si", "Si", "Hf", "Si", "Si", "Si", "Si", "Si", "Hf", "Hf", "Hf", "Hf", "Hf", "Hf", "Hf", "Hf", "Hf", "Hf", "Hf", "Hf", "Si", "Si", "Si"], "cartesian_positions_angstrom": [[0.249, 6.454, -16.255], [2.306, 9.407, -16.252], [-2.737, 8.628, -16.244], [3.221, 4.405, -16.231], [-0.999, 1.584, -16.224], [0.521, 3.713, -16.231], [-5.45, 7.956, -16.208], [-2.488, 5.858, -16.183], [-0.666, 11.457, -16.163], [-4.012, 3.778, -16.174], [-6.942, 5.826, -16.176], [5.272, 7.324, -16.13], [5.773, 4.767, -14.995], [2.668, 6.91, -15.015], [-0.143, 8.921, -14.969], [1.25, 1.611, -14.676], [-1.714, 3.676, -14.65], [-4.734, 5.912, -14.462], [4.131, 2.858, -13.813], [-1.505, 6.792, -13.794], [4.201, 9.087, -13.772], [1.209, 11.095, -13.732], [7.356, 6.74, -13.71], [1.301, 4.778, -13.705], [4.329, 5.998, -13.23], [-1.831, 9.851, -13.189], [-0.221, 2.598, -12.65], [1.509, 8.041, -12.791], [-3.482, 7.596, -12.285], [-5.717, 4.614, -12.075], [-2.832, 4.54, -12.088], [-6.627, 7.413, -12.006], [3.153, 4.276, -11.723], [-0.113, 6.041, -11.705], [-0.52, 11.546, -11.656], [5.602, 8.038, -11.429], [2.332, 8.139, -9.285], [2.192, 1.391, -9.149], [-2.248, 8.226, -9.129], [-2.224, 1.528, -8.883], [-0.062, 12.355, -8.99], [0.021, 6.634, -8.841], [4.358, 6.55, -8.342], [-4.355, 6.631, -8.408], [-4.483, 4.685, -6.677], [2.234, 9.501, -6.846], [0.028, 11.022, -6.697], [-2.21, 9.585, -6.739], [0.027, 4.828, -6.834], [-2.177, 3.341, -6.715], [4.422, 4.609, -6.638], [2.132, 3.178, -6.863], [-4.501, 6.213, -4.5], [2.25, 7.905, -4.5], [0.0, 12.537, -4.5], [-2.25, 7.905, -4.5], [0.0, 6.213, -4.5], [6.751, 7.905, -4.5], [4.501, 6.213, -4.5], [-6.751, 7.905, -4.5], [-4.501, 4.744, -2.25], [2.25, 9.598, -2.25], [0.0, 11.068, -2.25], [-2.25, 9.598, -2.25], [0.0, 4.744, -2.25], [-2.25, 3.273, -2.25], [4.501, 4.744, -2.25], [2.25, 3.273, -2.25], [-4.501, 6.213, 0.0], [2.25, 7.905, 0.0], [0.0, 12.537, 0.0], [-2.25, 7.905, 0.0], [0.0, 6.213, 0.0], [6.751, 7.905, 0.0], [4.501, 6.213, 0.0], [-6.751, 7.905, 0.0], [-4.501, 4.744, 2.25], [2.25, 9.598, 2.25], [0.0, 11.068, 2.25], [-2.25, 9.598, 2.25], [0.0, 4.744, 2.25], [-2.25, 3.273, 2.25], [4.501, 4.744, 2.25], [2.25, 3.273, 2.25], [-4.501, 6.213, 4.5], [2.25, 7.905, 4.5], [0.0, 12.537, 4.5], [-2.25, 7.905, 4.5], [0.0, 6.213, 4.5], [6.751, 7.905, 4.5], [4.501, 6.213, 4.5], [-6.751, 7.905, 4.5], [-4.502, 4.727, 6.718], [2.274, 9.654, 6.71], [-0.026, 11.079, 6.746], [-2.235, 9.586, 6.784], [0.058, 4.748, 6.76], [-2.234, 3.304, 6.768], [4.498, 4.687, 6.686], [2.238, 3.185, 6.884], [4.654, 6.684, 8.328], [-0.092, 0.372, 8.548], [-0.048, 6.53, 8.789], [-2.589, 7.585, 8.705], [2.308, 8.014, 9.003], [-6.596, 7.732, 9.078], [-2.262, 1.911, 9.195], [-4.727, 5.389, 9.409], [-2.965, 8.282, 11.353], [3.342, 9.048, 11.514], [2.798, 4.8, 11.721], [-5.846, 8.27, 11.827], [-0.126, 6.773, 11.798], [0.482, 10.691, 12.111], [6.286, 6.404, 12.132], [-4.875, 5.478, 12.226], [0.517, 1.592, 12.959], [-2.415, 3.679, 12.958], [4.916, 4.604, 13.342], [2.047, 6.797, 13.404], [-0.883, 8.844, 13.412], [8.073, 5.78, 14.006], [5.07, 7.897, 14.01], [-0.991, 5.732, 14.083], [2.079, 9.967, 14.097], [1.991, 3.68, 14.117], [-3.879, 7.857, 14.133], [-6.853, 6.858, 14.868], [-0.948, 2.646, 14.957], [-3.922, 4.752, 14.963], [-2.404, 10.031, 15.253], [3.609, 5.806, 15.288], [0.611, 7.893, 15.329], [-0.156, 0.501, 16.513], [1.04, 5.36, 16.505], [4.057, 3.28, 16.495], [-1.942, 7.509, 16.51], [6.122, 6.184, 16.5], [0.125, 10.389, 16.517], [-3.185, 2.613, 16.542], [-6.175, 4.74, 16.531], [1.336, 2.595, 16.536], [3.117, 8.296, 16.503], [-1.681, 4.736, 16.556], [-4.66, 6.842, 16.542], [3.58, 5.782, 17.741], [0.594, 7.88, 17.762], [-2.425, 9.999, 17.738], [-6.916, 6.83, 18.195], [-0.91, 2.615, 18.204], [-3.927, 4.742, 18.224], [8.094, 5.778, 18.952], [5.075, 7.883, 18.964], [2.087, 9.994, 18.96], [2.091, 3.681, 18.975], [-0.908, 5.781, 18.987], [-3.922, 7.904, 18.96], [5.065, 4.726, 19.749], [2.09, 6.841, 19.772], [-0.914, 8.92, 19.732], [0.6, 1.572, 20.177], [-2.415, 3.658, 20.186], [-5.42, 5.806, 20.198]]}}], "notes_on_the_results": {"notes": ["at electron barriers under 0.14 eV the Fermi level is inside r²SCAN's own conduction band, whose electrons may hold the barrier up", "the search could add or remove atoms at the chemical potentials given, as if from a reservoir, and the interface energy includes what that gained; had the two crystals been their only source, with pure elements left over or the alloy's proportions shifted, the same cells would give 1.22 J/m², or less if those elements reacted in turn"]}, "run_times": ["structure search with the learned potential PET-MAD (163 atoms): 769 s on 16 vCPUs (Intel Xeon).", "r²SCAN relaxation in our DFT code (163 atoms): 502 s on 16 vCPUs (Intel Xeon).", "r²SCAN single point in our DFT code (163 atoms): 1,939 s on 60 vCPUs (AMD EPYC)."]}